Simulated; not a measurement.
{"formula": "Li4Y3ScS8", "space_group": "R-3m", "property": "band gap", "method": {"name": "HSE06, without phonons or spin–orbit coupling, but for the values that name the coupling", "program": "dft", "known_error": "In our tests on 150 semiconductors to which it gave 1 to 4 eV, HSE06 missed the measured gap by 0.3 eV on average, and was up to about 1 eV too narrow in ionic ones."}, "notes": ["Whether the gap is direct is left open, since the calculated cell is nearly 4 copies of a smaller one, whose bands it folds together."], "values": {"band_gap_eV": 2.74, "gap_type": null, "least_direct_gap_eV": null, "band_gap_with_spin_orbit_eV": 2.73}, "structure": {"cell": {"a": 7.714, "c": 18.456}, "sites": [["Li", "3a", 0, 0, 0], ["Li", "9e", 0.5, 0, 0], ["Y", "9d", 0.5, 0, 0.5], ["Sc", "3b", 0, 0, 0.5], ["S", "6c", 0, 0, 0.2506], ["S", "18h", 0.161, 0.839, 0.5818]], "relaxed_in": "r²SCAN", "starting_structure": "a calculated one from the Alexandria database"}, "ground_state": {"method": "r²SCAN", "program": "dft", "energy_above_hull_meV_per_atom": 9, "band_gap_eV": 2.16, "magnetic_order": "none"}, "notes_on_the_results": {"notes": ["The gap with spin–orbit coupling is HSE06's, less the 0.01 eV that the coupling takes from the gap in r²SCAN on this structure."]}, "run_times": {"this_property": ["HSE06 single point with band energies (16 atoms, 3×3×3 k-mesh, bands at 3 k-points): 30 s on 16 vCPUs (Intel Xeon).", "r²SCAN+SOC single point with band energies (16 atoms, 3×3×3 k-mesh, with a search for the band edges over many further k-points): 11 s on 16 vCPUs (Intel Xeon).", "Together these used 11 vCPU-minutes.", "Of these, the runs added for a study of the band edges with spin–orbit coupling (methods run: r²SCAN+SOC) used 2.9 vCPU-minutes.", "A calculation may also rest on runs that weren't added for it."]}}